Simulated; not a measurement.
{"material": "amorphous Al₆₂La₂₉Si₉ oxide", "nominal_atomic_percent": {"Al": 24.36, "La": 11.39, "O": 60.71, "Si": 3.54}, "how_its_cells_were_made": "The learned potential PET-MAD-S 1.6 cooled 6 melts of about 100 atoms (starting temperature 3300 to 4100 K) at 72 to 91 K/ps, with its pressure corrected to DFT's, to 45% of their starting temperature, and then to 300 K in a few ps. VASP, in r²SCAN+rVV10 without spin, then relaxed each glass's atoms and volume at 0 K. Springs kept the hot anions from pairing. So fast a quench leaves more disorder than a real glass has, and the composition may really crystallise or unmix.", "cell": "Number 2 of 6. One cell's values scatter about the glass's.", "atoms_in_the_cell": {"Al": 24, "La": 12, "O": 60, "Si": 3}, "structure": {"method": "A learned potential's quench, last relaxed in r²SCAN+rVV10 by our DFT code.", "cubic_cell_side_angstrom": 10.956, "positions_angstrom": {"Al": [[8.33, 6.8, 0.05], [0.78, 8.61, 3.91], [8.34, 9.24, 2.19], [10.41, 5.97, 4.58], [2.74, 4.23, 7.8], [0.08, 8.58, 6.53], [9.0, 3.63, 7.59], [0.59, 3.45, 6.05], [7.27, 10.42, 4.73], [2.42, 10.28, 1.71], [10.62, 2.0, 9.87], [0.15, 6.21, 1.69], [4.86, 4.0, 2.76], [5.81, 9.9, 0.96], [2.63, 4.95, 4.57], [10.3, 8.72, 9.16], [9.8, 4.05, 1.12], [5.82, 7.43, 9.9], [8.69, 10.77, 7.43], [4.42, 10.29, 3.62], [4.23, 1.46, 1.07], [0.82, 0.83, 7.21], [2.72, 1.46, 9.49], [10.16, 0.45, 4.79]], "La": [[4.81, 4.56, 10.34], [1.26, 2.5, 2.25], [5.64, 10.38, 8.34], [3.45, 7.24, 1.85], [8.1, 7.09, 7.27], [0.34, 5.59, 9.26], [7.58, 1.52, 10.92], [4.15, 2.03, 5.29], [2.66, 8.53, 9.43], [4.5, 6.52, 6.61], [8.22, 3.06, 4.19], [6.93, 6.65, 3.45]], "O": [[2.76, 5.85, 8.48], [5.83, 3.45, 4.11], [4.26, 6.91, 10.51], [1.61, 1.96, 6.13], [3.15, 9.34, 0.5], [3.69, 8.78, 7.12], [5.71, 0.21, 4.37], [9.68, 5.75, 0.58], [0.88, 4.84, 4.9], [5.01, 2.98, 1.35], [6.54, 6.69, 5.65], [6.88, 6.1, 10.35], [0.97, 0.2, 1.43], [10.08, 0.69, 6.64], [10.17, 7.16, 5.86], [7.36, 10.13, 6.46], [7.4, 3.36, 6.95], [7.8, 0.17, 8.89], [2.12, 9.09, 2.93], [0.98, 1.3, 8.92], [7.95, 7.66, 1.51], [9.09, 7.67, 9.72], [8.85, 5.39, 4.02], [0.96, 4.03, 7.67], [10.71, 9.72, 4.81], [3.24, 4.25, 6.08], [9.81, 3.4, 6.03], [3.32, 10.38, 5.05], [5.05, 9.13, 2.45], [0.29, 9.55, 10.35], [3.26, 3.05, 8.97], [7.4, 10.49, 1.44], [3.15, 3.71, 3.37], [0.14, 7.08, 3.25], [1.66, 8.23, 5.5], [9.68, 9.29, 7.61], [1.4, 10.13, 7.01], [8.48, 0.69, 4.4], [9.91, 0.75, 10.94], [3.48, 6.41, 4.25], [0.08, 4.55, 2.31], [0.05, 3.3, 0.03], [5.98, 9.04, 10.44], [10.0, 9.54, 1.77], [8.48, 3.12, 1.66], [5.29, 1.86, 7.2], [9.31, 2.58, 8.94], [5.24, 4.57, 7.9], [6.32, 2.89, 9.45], [1.43, 6.6, 0.6], [5.95, 7.73, 8.18], [5.35, 0.48, 0.24], [9.27, 5.28, 8.14], [3.56, 0.53, 2.51], [10.9, 1.74, 3.87], [2.74, 1.75, 0.27], [3.44, 10.94, 8.92], [5.18, 5.56, 2.06], [0.59, 7.82, 8.26], [7.73, 8.98, 3.82]], "Si": [[6.07, 3.16, 7.86], [10.7, 10.45, 0.65], [2.61, 9.43, 6.13]]}}, "density": {"method": "The volume that VASP's r²SCAN+rVV10 gave after the learned potential's quench.", "known_error": "It was 4% from the measured density (root mean square) in 45 oxide glasses and dense films.", "g_per_cm3": 4.24}, "thermal_conductivity": {"method": "Calculated by the harmonic theory of Allen and Feldman, in r²SCAN+rVV10 without spin, by our plane-wave PAW DFT code. That relaxed the cell's atoms again at its volume, to 0.003 eV/Å, and found its force constants by perturbation theory, at 500 eV and Γ. They were interpolated to 4×4×4 wavevectors, with the long-ranged forces of the Born charges. A mode's diffusivity sums its couplings to the others by the heat flux, and we gave that sum's delta function a Gaussian's standard deviation of 1.3 meV, which is four spacings of the lower half of the modes. The modes have Bose–Einstein statistics, and the structure is frozen at every temperature. Anharmonicity, the long free paths of sound waves, any electrons' heat and a film's interfaces are left out.", "known_error": "It usually reads low, and it failed its check on films. For about 55 bulk oxide glasses at room temperature, it gave a median 0.8 of the measured value, and 0.65 to 1.1 for eight in ten. About a quarter of those were measured as diffusivities, which we multiplied by our own heat capacities. For 19 oxide and nitride films the median was 0.8 too, but that range was 0.5 to 1.6, and it predicted the changes between one laboratory's films no better than assuming none. In–Zn and In–Ga–Zn oxides read 0.45 to 0.75, and no oxide of Hf or Zr could be checked. Other temperatures are nearly unchecked, and the cold values can be much lower still, as Si₃N₄'s was at 100 K.", "at_300_k_w_per_m_k": 0.903, "along_x_y_and_z_at_300_k_w_per_m_k": [0.936, 0.84, 0.932], "by_temperature_w_per_m_k": {"100 K": 0.432, "150 K": 0.615, "200 K": 0.745, "250 K": 0.837, "300 K": 0.903, "400 K": 0.987, "500 K": 1.03, "600 K": 1.06}}, "dielectric_response": {"method": "Perturbation theory in r²SCAN+rVV10 by our DFT code, on a shifted 2×2×2 mesh, with the ions' part from the harmonic modes at Γ. One soft mode can dominate that part in a cell.", "known_error": "These weren't themselves checked against measurements. In 356 oxide cells both constants were a median 2% above those of a method in VASP, whose static constant erred by about 25% against measured oxides. That one was 1.6 to 1.8 times too high for five of nine films with much La or Zr, and only 0.4 to 0.6 of the four highest measured constants, those of Nb₂O₅, SrTa₂O₆, LaLuO₃ and a bismuth borate.", "electronic_dielectric_constant": 3.21, "static_dielectric_constant": 14.1, "mean_born_charges_e": {"Al": 2.68, "La": 3.97, "O": -2.03, "Si": 3.22}}, "run_times": ["r²SCAN+rVV10 relaxation, perturbation theory with a field and Allen–Feldman sums in our DFT code (99 atoms): 418 s on 16 vCPUs (AMD EPYC)."]}